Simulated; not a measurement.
{"formula": "Y6Cu2Au", "space_group": "Immm", "property": "electric field gradients and quadrupole couplings", "method": {"name": "r²SCAN", "program": "dft", "known_error": "These runs use's own PAW data, which differ from the ground state's."}, "notes": ["The gradients are for atoms at rest. Vzz is the tensor's principal value of largest size. A coupling is the size of eQVzz/h, for the isotope's tabulated quadrupole moment Q (Stone, IAEA, INDC(NDS)-0833, 2021). A site's number counts its element's sites in the structure's order.", "Spin–orbit coupling is left out, which can move the gradients at and beside Au. In our tests it moved some heavy elements' by next to nothing, and Bi's in Bi₂Se₃ by over half."], "caution": "Some of these results are doubtful; see the notes after them.", "values": {"sites": {"Y1": {"Vzz_1e21_V_per_m2": -5.58, "asymmetry": 0.96}, "Y2": {"Vzz_1e21_V_per_m2": 3.16, "asymmetry": 0.09}, "Y3": {"Vzz_1e21_V_per_m2": -6.13, "asymmetry": 0.14}, "Cu1": {"Vzz_1e21_V_per_m2": 4.32, "asymmetry": 0.76, "isotope": "63Cu", "quadrupole_coupling_size_MHz": 23.0, "highest_NQR_line_MHz": 12.5}, "Cu2": {"Vzz_1e21_V_per_m2": -4.64, "asymmetry": 0.04, "isotope": "63Cu", "quadrupole_coupling_size_MHz": 24.7, "highest_NQR_line_MHz": 12.4}, "Au1": {"Vzz_1e21_V_per_m2": -5.61, "asymmetry": 0.67, "Vzz_axis": "along a", "isotope": "197Au", "quadrupole_coupling_size_MHz": 74.2, "highest_NQR_line_MHz": 39.8}, "Au2": {"Vzz_1e21_V_per_m2": 16.4, "asymmetry": 0.5, "Vzz_axis": "along b", "isotope": "197Au", "quadrupole_coupling_size_MHz": 217, "highest_NQR_line_MHz": 113}}}, "structure": {"cell": {"a": 9.529, "b": 9.752, "c": 9.844}, "sites": [["Y", "8l", 0, 0.3125, 0.2452], ["Y", "8m", 0.1984, 0, 0.1724], ["Y", "8n", 0.2756, 0.322, 0], ["Cu", "4g", 0, 0.144, 0], ["Cu", "4i", 0, 0, 0.3799], ["Au", "2b", 0, 0.5, 0.5], ["Au", "2d", 0.5, 0, 0.5]], "relaxed_in": "r²SCAN", "starting_structure": "a calculated one from the Alexandria database"}, "ground_state": {"method": "r²SCAN", "program": "dft", "energy_above_hull_meV_per_atom": 45, "magnetic_order": "none"}, "notes_on_the_results": {"notes": ["By Löwdin's projections in the DFT code, Au1's d orbitals hold 9.54 electrons, and dxy + dx²−y² − (dxz + dyz)/2 − dz² is −0.02, with z along the axis of Vzz; Au2's d orbitals hold 9.56 electrons, and dxy + dx²−y² − (dxz + dyz)/2 − dz² is −0.01, with z along the axis of Vzz. These counts move charge from anions to cations, so they compare only between sites with like neighbours, and to about 0.03 electron. A positive imbalance makes Vzz more positive, but uneven p orbitals, which aren't counted, often outweigh it.", "The gradient at Au1 and Au2 is less sure than the known error says. Those of linear gold(I) were 11 to 38% too small, and those of square-planar gold(III) up to 1.9 mm/s off, most of all where the measured one is near zero.", "At Y1, Y2, Y3, Cu1 and Cu2, a coarser mesh of k-points may change the gradient by up to a quarter, or by 0.04 × 10²¹ V/m² where it is small.", "Where the asymmetry is near 1, Vzz's sign and axis say little."]}, "run_times": {"this_property": ["r²SCAN single point with electric field gradients (18 atoms, 500 k-points): 4.0 min on 4 vCPUs (Intel Xeon).", "r²SCAN single point with electric field gradients on a coarser k-mesh as a check (18 atoms, 192 k-points): 2.5 min on 4 vCPUs (Intel Xeon).", "r²SCAN single point (18 atoms, 192 k-points): 18 s on 16 vCPUs (AMD EPYC).", "Together these used 31 vCPU-minutes."]}}